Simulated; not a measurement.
{"formula": "SiH3F", "space_group": "P2_1/c", "property": "spin–orbit splittings at the band edges", "method": {"name": "r²SCAN with spin–orbit coupling", "program": "dft", "known_error": "In our tests on 11 semiconductors with no atom heavier than tellurium, r²SCAN's split-off energies were typically 5% under the measured ones (in Carrier and Wei, arXiv:cond-mat/0403409), while its gaps are usually too narrow, and its spin splittings have had only one test against measurement (Sakano et al., arXiv:1205.3005)."}, "notes": ["The bands, and so the gap, were made self-consistent with spin–orbit coupling, with no atom moved.", "The crystal has an inversion, which with time reversal keeps every level twofold, so no band's spins are split.", "Coordinates of k are in the reciprocal axes of the conventional cell.", "The remaining notes are on the crystal's structure and ground state.", "In a crystal of molecules, the gap in r²SCAN+rVV10 was typically 35 to 45% narrower than by G₀W₀ in our tests."], "structure": {"cell": {"a": 4.568, "b": 7.35, "c": 8.329, "beta": 117.64}, "sites": [["Si", "4e", 0.1023, 0.2307, 0.4088], ["H", "4e", 0.2242, 0.0797, 0.9434], ["H", "4e", 0.2435, 0.7198, 0.2343], ["H", "4e", 0.3268, 0.1087, 0.3775], ["F", "4e", 0.1026, 0.1629, 0.5943]], "relaxed_in": "r²SCAN+rVV10", "starting_structure": "a calculated one from the Materials Project"}, "values": {"r²SCAN_gap_without_the_coupling_eV": 6.37, "r²SCAN_gap_with_the_coupling_eV": 6.37, "valence_top_at": "Γ", "conduction_bottom_at": "near k = (0.29, 0, −0.04)", "valence_spin_splitting_meV": 0, "valence_spin_splitting_coefficient_α_eV_Å": 0, "conduction_spin_splitting_meV": 0, "conduction_spin_splitting_coefficient_α_eV_Å": 0}, "ground_state": {"method": "r²SCAN+rVV10", "program": "dft", "energy_above_hull_meV_per_atom": 32, "magnetic_order": "none"}, "notes_on_the_results": {"notes": ["Without the coupling, the valence edge at Γ has three levels within 161 meV. With it, the second pair of levels there lies 127 meV lower than the first, and the third 161 meV lower. The closest fit to one threefold level has a split-off energy of under 1 meV. That doesn't count as a value, since unrelated levels can fit so small an energy by chance.", "Without the coupling, the conduction edge isn't a threefold level that lies clear of the other bands, so it gets no split-off energy."]}, "run_times": {"this_property": ["r²SCAN single point (20 atoms, 45 k-points): 6 s on 4 vCPUs (Intel Xeon).", "r²SCAN single point (20 atoms, 175 k-points): 7 s on 16 vCPUs (AMD EPYC).", "r²SCAN single point with band energies, 2 runs (20 atoms, 45 k-points): 5 s (bands at 34 k-points) and 6 s (bands at 104 k-points) on 16 vCPUs (AMD EPYC).", "r²SCAN single point with band energies (20 atoms, 45 k-points, bands at 20 k-points): 10 s on 4 vCPUs (AMD EPYC).", "r²SCAN+SOC single point with band energies (20 atoms, 45 k-points, with a search for the band edges over many further k-points): 8 s on 16 vCPUs (AMD EPYC).", "Together these used 8.0 vCPU-minutes."]}}